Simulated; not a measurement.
{"formula": "K2AuOH", "space_group": "P2_1/m", "property": "relaxed structure and formation energy", "method": {"name": "r²SCAN", "program": "our DFT code", "known_error": "On compounds other than oxides and halides in our tests, it missed measured formation enthalpies by 0.06 eV per atom and volumes by 1.6% on average. Its competing phases and elements may have used any of our builds. Put on one zero, their energies agreed within 0.13 meV per atom in nine of ten, but about one magnetic run in fifty ended in another state."}, "notes": ["A learned potential took the relaxation's first steps, and DFT finished it. No distortion of lower symmetry was looked for, except any that an order of spins or orbitals brings, so the crystal may be unstable against one.", "The values with spin–orbit coupling rest on a further run, with no atom moved. All the others leave it out. In our tests on six compounds, our DFT code and VASP differed by 0.01 eV per atom on average in the coupling's effect on the formation energy.", "The hull is built from a list of measured and predicted phases of these elements, in the same method. Most of those were relaxed by a learned potential and then loosely by DFT, which in a few left the potential's cell as it was.", "In our tests the cohesive energies of 22 transition metals missed by 0.4 eV per atom on average, and a compound carries its elements' errors in proportion.", "The formation energy leaves out zero-point energy, which matters with so much hydrogen.", "A label such as K1 counts that element's sites, in the structure's order.", "The formation energy is relative to bcc K, fcc Au, O₂ molecules and H₂ molecules.", "Our list of phases has no other structure of this formula, so none was compared.", "In our tests on compounds of Rh, Ir, Pd, Pt or Au with oxygen or a halogen, the gap in r²SCAN was typically 30 to 50% narrower than HSE06's, which may itself be too wide."], "values": {"formation_energy_eV_per_atom": -0.969, "energy_above_hull_meV_per_atom": 30, "cohesive_energy_eV_per_atom": 3.03, "band_gap_eV": 2.54, "gap_is_direct": false, "least_direct_gap_eV": 2.96, "density_g_per_cm3": 4.19, "volume_Å3_per_atom": 23.14, "magnetic_order": "none", "formation_energy_with_spin_orbit_eV_per_atom": -0.942, "band_gap_with_spin_orbit_eV": 2.46, "least_direct_gap_with_spin_orbit_eV": 2.84, "dimensions_of_bonding": 3, "is_polar": false, "nearest_neighbours_Å": {"O–H": 0.97, "K–O": 2.57, "K–Au": 3.38}, "neighbours": {"K1": "2 O at 2.73 Å (98° apart) and 4 Au (2 at 3.38, 1 at 3.44 and 1 at 3.48 Å)", "K2": "3 O (1 at 2.57 and 2 at 2.75 Å) and 3 Au (2 at 3.40 and 1 at 3.51 Å)", "Au": "7 K at 3.38 to 3.51 Å", "O": "1 H at 0.97 Å and 5 K (1 at 2.57, 2 at 2.73 and 2 at 2.75 Å)", "H": "1 O at 0.97 Å"}, "shortest_distances_of_other_pairs_Å": {"K–K": 3.61}, "lowest_mixture_of_other_formulas": [{"formula": "KOH", "space_group": "P2_1/c", "share_of_atoms": 0.6, "formation_energy_eV_per_atom": -1.441, "structure_is_from": "the Materials Project"}, {"formula": "KAu", "space_group": "Cmcm", "share_of_atoms": 0.4, "formation_energy_eV_per_atom": -0.336, "structure_is_from": "Alexandria"}], "energy_above_that_mixture_meV_per_atom": 30}, "structure": {"cell": {"a": 6.792, "b": 4.125, "c": 8.715, "beta": 108.63}, "sites": [["K", "2e", 0.1985, 0.25, 0.3784], ["K", "2e", 0.2069, 0.25, 0.9669], ["Au", "2e", 0.668, 0.25, 0.2977], ["O", "2e", 0.8117, 0.25, 0.8289], ["H", "2e", 0.6614, 0.25, 0.7888]], "relaxed_in": "r²SCAN", "before_relaxation": {"source": "a calculated one, made by putting other elements into a structure from the Materials Project or the Crystallography Open Database and relaxing it with the learned potential PET-OMat", "space_group": "P2_1/m", "cell": {"a": 6.99, "b": 4.192, "c": 8.869, "beta": 108.69}, "sites": [["K", "2e", 0.1964, 0.25, 0.3781], ["K", "2e", 0.2033, 0.25, 0.9681], ["Au", "2e", 0.6669, 0.25, 0.2949], ["O", "2e", 0.814, 0.25, 0.8279], ["H", "2e", 0.666, 0.25, 0.7888]]}}, "notes_on_the_results": {"notes": ["No moments survive from a start with parallel spins.", "The band gap is indirect, from the zone-boundary point k = (0.5, 0.5, 0) to a point near k = (0.55, 0, −0.34). The least direct gap lies at a point near k = (0.03, 0.48, 0.46). Here k is in the reciprocal axes of the conventional cell."]}, "run_times": {"relaxation_and_ground_state": ["Our DFT code, r²SCAN single point, 3 runs (10 atoms): from 6 s (32 k-points) to 14 s (168 k-points) on 4 vCPUs (Intel Xeon), summing to 33 s.", "Our DFT code, r²SCAN relaxation (10 atoms, 36 k-points, 4 steps): 10 s on 4 vCPUs (Intel Xeon).", "Our DFT code, r²SCAN single point with band energies (10 atoms, 36 k-points, bands at 97 k-points): 7 s on 16 vCPUs (Intel Xeon).", "Our DFT code, r²SCAN single point with band energies, 2 runs (10 atoms, 36 k-points): 10 s (bands at 19 k-points) and 12 s (bands at 42 k-points) on 4 vCPUs (Intel Xeon).", "Our DFT code, r²SCAN+SOC single point with band energies (10 atoms, 32 k-points, bands at 14 k-points): 14 s on 16 vCPUs (Intel Xeon).", "Together these used 9.9 vCPU-minutes."]}}